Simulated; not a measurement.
{"material": "amorphous SiO₂/largely crystalline HfO₂ with an oxide layer of 50% B and 50% In", "family": "dipole layers between amorphous silica and largely crystalline hafnia", "design": {"dopant": "B", "codopant": "In", "share": 50}, "added_cations_1e14_per_cm2": {"B": 3.63, "In": 3.63}, "method": "Learned potentials made this structure. NEP89 quenched the two films, and PET-MAD relaxed them, and then, with every mass set to 25 u, melted the middle of the stack at 5000 K, held it at 3200 K for 4.5 ps, cooled it to 1400 K in 9 ps and then to 100 K, and relaxed it. r²SCAN at 500 eV (PAW, Γ point, dipole correction) then relaxed it for up to 12 steps, towards 0.12 eV/Å. Atoms tagged 0 stayed where the potentials put them, and those tagged 2 moved as one body. The undoped stacks' and crystalline oxides' values were calculated beforehand in the DFT code, with the same PAW files. A threshold shift is the vacuum step of a blank, which is the same stack with a layer of HfO₂, less this stack's.", "check_against_measurements": "This method missed its check: for six elements, differences between mean shifts were 0.32 V off, where 0.25 was allowed and predicting no change gives 0.44. That supports a large change's direction, and not its size. The other quantities are unchecked. No measured shift was compared for B. No measured shift was compared for In.", "limits": "There is no silicon channel, gate metal or fixed charge, and the layer was put at the interface by hand. The potentials have no explicit long-range electrostatics. PET-MAD's energies favour large dipoles more than r²SCAN's do, so it probably exaggerates differences between layers. The slab's free faces can set its gap. The melt's height is fixed by an assumed volume for each oxide, which the added thickness mostly repeats.", "note": "This is one small glass. Its step scatters from glass to glass by 0.6 to 1.2 V, depending on the layer, so only the mean of many is a prediction. A state's shares are as the DFT code divides it among the atoms, and another division would give other shares.", "zero_of_the_shifts": "The blank only adds HfO₂ to HfO₂, which should shift nothing, yet its vacuum step lies 0.26 ± 0.05 V from that of the stack with no layer, for an unknown cause. So the zero of these shifts is unsure by about that much, and those from the blank were mostly more negative than the measured ones. This layer's mean shift is negative from the blank and positive from the stack with no layer, so the calculation doesn't show which way it moves a threshold.", "threshold_shift_of_all_cells_V": {"mean": -0.071, "standard_error": 0.074, "cells": 126, "mean_from_the_stack_with_no_layer": 0.189}, "r2SCAN": {"vacuum_step_hafnia_less_silica_eV": -1.485, "slab_gap_eV": 3.575, "highest_filled_state_shares": {"O": 0.93, "Si": 0.01, "Hf": 0.01, "In": 0.02, "B": 0.03}, "lowest_empty_state_shares": {"O": 0.54, "Si": 0.03, "Hf": 0.1, "In": 0.31, "B": 0.02}, "threshold_shift_V": 0.068, "largest_force_left_eV_per_angstrom": 0.098, "dopants": {"B": {"effective_coordination_number": 2.93, "oxygen_bond_angstrom": 1.37, "share_of_its_oxygens_on_Si": 0.5, "share_of_its_oxygens_on_Hf": 0.25}, "In": {"effective_coordination_number": 5.0, "oxygen_bond_angstrom": 2.133, "share_of_its_oxygens_on_Si": 0.39, "share_of_its_oxygens_on_Hf": 0.44}}, "Si_O_Si_bridges": 42, "oxygens_on_one_Si": 12, "O_O_bonds": 0}, "structure_from_the_learned_potentials": {"cell_angstrom": [10.5, 10.5, 29.0], "elements": "O O O O O O Si O O O O O Si Si O O Si O O Si O O Si Si O O O Si O Si Si O O O O O Si O O O Si O O Si Si Si O Si Si Si Si Si O O Si Si O O O O O Si O O Si O O O O O O O Hf O Hf Hf O Hf Hf Hf O Hf O O O O O O O Hf Hf O Hf Hf O O O O Hf O O O Hf O O O O Hf O O O O O Hf O O O Hf Hf Hf O Hf O O O Hf Hf O O O O O O O O O O Hf Hf O O O Hf O In In O B O B B O O O B In O O O O O O O In", "tags": "11011101000011110100001111110101011001101010001011111001111110011000000121112121222212212121211121221121211211122111211112222122112212222121112211111111111111111111", "positions_angstrom": [[8.428, 4.302, 10.85], [3.548, 0.239, 13.16], [5.738, 10.232, 6.356], [3.028, 6.109, 13.984], [1.079, 2.817, 13.76], [4.568, 0.769, 10.817], [6.43, 6.566, 7.584], [1.843, 6.909, 12.047], [1.25, 0.537, 7.469], [0.655, 1.933, 5.349], [3.642, 8.702, 6.794], [6.142, 5.999, 9.106], [4.612, 4.132, 11.734], [4.886, 6.423, 10.018], [10.044, 1.368, 9.172], [6.066, 1.136, 13.094], [0.728, 7.141, 7.985], [2.287, 1.812, 9.505], [9.621, 7.134, 5.438], [8.644, 1.46, 8.323], [10.139, 5.967, 7.742], [3.02, 0.403, 5.676], [4.231, 5.128, 14.548], [9.042, 8.947, 12.605], [6.79, 7.113, 13.619], [8.061, 1.924, 11.672], [9.845, 6.314, 11.28], [1.644, 3.076, 12.132], [0.461, 9.756, 5.243], [6.442, 7.94, 12.268], [0.999, 1.764, 8.506], [4.076, 5.151, 10.583], [2.16, 6.698, 7.333], [0.966, 7.398, 9.573], [5.903, 3.379, 11.08], [4.944, 6.432, 6.87], [1.363, 0.512, 5.852], [7.628, 2.448, 9.163], [7.877, 8.383, 11.626], [7.773, 0.113, 8.097], [3.369, 0.53, 9.698], [8.379, 9.39, 5.927], [5.06, 4.784, 13.151], [7.14, 9.61, 6.984], [4.124, 10.233, 6.733], [3.674, 7.267, 7.505], [8.09, 2.215, 14.357], [10.28, 2.947, 6.333], [0.569, 7.303, 11.114], [7.926, 7.424, 14.775], [4.939, 0.249, 12.341], [7.449, 3.025, 10.667], [0.628, 4.051, 11.381], [0.056, 8.493, 7.39], [9.87, 8.713, 5.937], [7.7, 1.298, 13.113], [0.913, 0.276, 13.988], [10.484, 8.787, 11.731], [3.222, 3.271, 12.011], [9.421, 4.713, 13.317], [9.207, 8.016, 13.916], [9.252, 5.818, 6.386], [8.962, 2.128, 6.871], [5.526, 7.065, 11.32], [9.668, 4.782, 11.76], [9.746, 4.379, 5.742], [3.961, 7.389, 9.1], [6.796, 8.162, 7.647], [7.65, 5.815, 6.792], [4.055, 0.388, 8.227], [0.745, 3.134, 7.649], [2.509, 9.787, 10.242], [5.203, 6.705, 22.226], [10.368, 6.475, 18.122], [5.195, 0.764, 18.043], [8.547, 5.514, 17.63], [5.202, 2.821, 23.7], [7.083, 8.136, 19.597], [3.452, 4.117, 23.33], [1.88, 0.333, 18.373], [1.703, 2.822, 23.702], [6.954, 9.368, 23.327], [10.453, 0.338, 21.941], [6.953, 2.867, 21.745], [5.192, 2.35, 16.33], [5.205, 8.073, 23.698], [5.202, 0.013, 23.752], [5.019, 5.736, 15.823], [3.451, 2.866, 21.745], [1.82, 5.593, 17.902], [3.453, 9.367, 23.327], [3.855, 9.879, 18.792], [6.95, 4.117, 23.33], [10.417, 2.822, 19.644], [5.197, 7.29, 19.986], [1.424, 4.102, 19.25], [3.453, 0.339, 21.938], [7.044, 1.89, 18.09], [8.701, 6.703, 22.228], [10.456, 8.118, 21.741], [6.66, 9.987, 18.989], [8.644, 1.659, 20.132], [10.453, 9.365, 23.329], [1.714, 1.722, 20.158], [3.454, 5.59, 21.941], [6.974, 6.868, 18.055], [1.447, 9.26, 19.562], [1.702, 6.703, 22.225], [1.19, 1.48, 11.992], [2.395, 8.422, 13.73], [8.059, 0.103, 16.483], [8.703, 8.072, 23.699], [8.702, 0.014, 23.757], [6.905, 3.267, 19.601], [3.363, 1.762, 18.194], [3.535, 4.444, 17.948], [10.454, 2.865, 21.748], [8.538, 0.433, 18.394], [10.459, 7.824, 19.637], [3.465, 3.172, 19.577], [9.055, 9.132, 19.04], [5.204, 1.454, 22.227], [3.454, 8.116, 21.743], [1.702, 5.263, 23.753], [5.202, 5.263, 23.754], [5.151, 5.697, 17.863], [1.703, 1.453, 22.229], [8.704, 2.822, 23.702], [1.755, 6.779, 20.068], [5.226, 1.852, 19.996], [8.699, 5.263, 23.756], [6.951, 5.589, 21.94], [8.442, 6.233, 15.716], [6.956, 8.118, 21.742], [1.702, 8.072, 23.696], [6.955, 0.341, 21.94], [1.704, 0.013, 23.755], [3.325, 8.153, 19.591], [10.452, 4.117, 23.332], [1.79, 9.725, 16.807], [5.251, 4.432, 19.72], [8.668, 6.906, 20.18], [8.705, 1.455, 22.231], [10.45, 5.59, 21.942], [2.732, 10.112, 15.092], [7.227, 2.788, 16.114], [5.543, 9.259, 12.446], [2.444, 7.13, 13.308], [7.215, 8.564, 15.648], [0.972, 1.456, 13.408], [3.991, 2.51, 15.626], [9.067, 3.782, 16.576], [5.696, 10.186, 16.41], [3.086, 1.529, 15.62], [6.979, 9.795, 16.161], [1.891, 9.831, 12.161], [3.662, 3.681, 14.976], [1.246, 5.072, 16.167], [8.597, 10.418, 13.082], [3.39, 6.995, 17.946], [6.76, 4.379, 17.662], [10.452, 1.298, 18.24], [8.817, 4.148, 19.322], [10.329, 4.238, 15.021]]}, "structure_after_r2SCAN": {"cell_angstrom": [10.5, 10.5, 29.0], "elements": "O O O O O O Si O O O O O Si Si O O Si O O Si O O Si Si O O O Si O Si Si O O O O O Si O O O Si O O Si Si Si O Si Si Si Si Si O O Si Si O O O O O Si O O Si O O O O O O O Hf O Hf Hf O Hf Hf Hf O Hf O O O O O O O Hf Hf O Hf Hf O O O O Hf O O O Hf O O O O Hf O O O O O Hf O O O Hf Hf Hf O Hf O O O Hf Hf O O O O O O O O O O Hf Hf O O O Hf O In In O B O B B O O O B In O O O O O O O In", "tags": "11011101000011110100001111110101011001101010001011111001111110011000000121112121222212212121211121221121211211122111211112222122112212222121112211111111111111111111", "positions_angstrom": [[8.324, 4.406, 10.673], [3.557, 0.325, 13.152], [5.738, 10.232, 6.356], [2.859, 6.056, 13.883], [0.865, 2.791, 13.665], [4.58, 0.817, 10.803], [6.43, 6.566, 7.584], [1.765, 6.975, 11.992], [1.25, 0.537, 7.469], [0.655, 1.933, 5.349], [3.642, 8.702, 6.794], [6.142, 5.999, 9.106], [4.519, 4.123, 11.691], [4.88, 6.433, 10.003], [10.041, 1.375, 9.171], [6.081, 1.225, 13.073], [0.728, 7.141, 7.985], [2.295, 1.823, 9.483], [9.621, 7.134, 5.438], [8.644, 1.46, 8.323], [10.139, 5.967, 7.742], [3.02, 0.403, 5.676], [4.048, 5.095, 14.463], [8.981, 9.029, 12.621], [6.679, 7.092, 13.512], [8.062, 2.083, 11.652], [9.762, 6.379, 11.222], [1.509, 3.097, 12.077], [0.461, 9.756, 5.243], [6.388, 8.015, 12.222], [0.999, 1.764, 8.506], [4.043, 5.187, 10.565], [2.16, 6.698, 7.333], [0.93, 7.45, 9.56], [5.824, 3.389, 11.025], [4.944, 6.432, 6.87], [1.363, 0.512, 5.852], [7.588, 2.431, 9.13], [7.826, 8.482, 11.617], [7.773, 0.113, 8.097], [3.376, 0.55, 9.695], [8.379, 9.39, 5.927], [4.963, 4.751, 13.121], [7.14, 9.61, 6.984], [4.124, 10.233, 6.733], [3.674, 7.267, 7.505], [8.084, 2.321, 14.338], [10.28, 2.947, 6.333], [0.485, 7.366, 11.088], [7.697, 7.467, 14.732], [4.938, 0.326, 12.336], [7.38, 3.095, 10.591], [0.492, 4.068, 11.312], [0.056, 8.493, 7.39], [9.87, 8.713, 5.937], [7.709, 1.405, 13.062], [0.88, 0.236, 13.881], [10.42, 8.822, 11.763], [3.092, 3.32, 11.95], [9.209, 4.773, 13.186], [9.003, 8.148, 13.981], [9.252, 5.818, 6.386], [8.962, 2.128, 6.871], [5.458, 7.188, 11.258], [9.54, 4.839, 11.648], [9.746, 4.379, 5.742], [3.961, 7.389, 9.1], [6.796, 8.162, 7.647], [7.65, 5.815, 6.792], [4.055, 0.388, 8.227], [0.745, 3.134, 7.649], [2.533, 9.799, 10.243], [4.733, 6.646, 22.039], [9.956, 6.395, 17.973], [4.744, 0.722, 17.914], [8.112, 5.479, 17.545], [4.732, 2.762, 23.513], [6.627, 8.084, 19.411], [2.982, 4.058, 23.143], [1.434, 0.281, 18.135], [1.233, 2.762, 23.515], [6.484, 9.309, 23.14], [9.983, 0.279, 21.754], [6.482, 2.808, 21.558], [4.867, 2.234, 16.179], [4.735, 8.014, 23.51], [4.732, -0.046, 23.565], [4.755, 5.72, 15.762], [2.981, 2.807, 21.558], [1.368, 5.489, 17.671], [2.983, 9.308, 23.14], [3.42, 9.849, 18.696], [6.48, 4.058, 23.142], [9.954, 2.74, 19.449], [4.729, 7.208, 19.766], [0.963, 4.022, 19.05], [2.983, 0.28, 21.751], [6.594, 1.858, 18.017], [8.231, 6.644, 22.04], [9.986, 8.058, 21.554], [6.198, 9.928, 18.775], [8.233, 1.511, 19.943], [9.983, 9.306, 23.142], [1.235, 1.651, 19.967], [2.984, 5.531, 21.753], [6.531, 6.839, 17.887], [0.964, 9.193, 19.296], [1.232, 6.644, 22.038], [1.175, 1.481, 11.904], [2.492, 8.425, 13.668], [7.299, 0.236, 16.277], [8.233, 8.013, 23.511], [8.232, -0.045, 23.57], [6.429, 3.251, 19.473], [2.924, 1.71, 18.026], [3.111, 4.382, 17.78], [9.984, 2.806, 21.56], [8.069, 0.37, 18.2], [10.004, 7.763, 19.45], [2.975, 3.121, 19.403], [8.574, 9.044, 18.77], [4.734, 1.395, 22.04], [2.984, 8.057, 21.556], [1.232, 5.204, 23.566], [4.732, 5.204, 23.567], [4.709, 5.672, 17.805], [1.233, 1.394, 22.042], [8.234, 2.763, 23.515], [1.286, 6.735, 19.91], [4.759, 1.79, 19.828], [8.229, 5.204, 23.569], [6.481, 5.53, 21.753], [8.147, 6.264, 15.676], [6.486, 8.059, 21.555], [1.232, 8.012, 23.509], [6.485, 0.282, 21.752], [1.234, -0.047, 23.568], [2.843, 8.098, 19.395], [9.982, 4.058, 23.144], [1.583, 9.69, 16.592], [4.756, 4.381, 19.622], [8.202, 6.845, 19.979], [8.235, 1.395, 22.043], [9.98, 5.53, 21.755], [2.889, 10.046, 15.083], [6.885, 2.676, 16.023], [5.532, 9.339, 12.497], [2.392, 7.144, 13.234], [6.826, 8.562, 15.546], [0.898, 1.419, 13.317], [3.662, 2.48, 15.493], [8.644, 3.734, 16.561], [5.002, 9.986, 16.169], [2.723, 1.542, 15.493], [6.356, 9.759, 15.95], [1.902, 9.843, 12.158], [3.43, 3.663, 14.847], [0.784, 4.868, 15.993], [8.605, 10.542, 13.025], [2.912, 6.934, 17.764], [6.319, 4.344, 17.602], [9.982, 1.216, 18.002], [8.364, 4.074, 19.259], [9.847, 3.951, 14.886]]}, "run_times": ["melt and quench of 2 cells with the learned potential PET-MAD, 64 runs (164 atoms): 2,041 to 6,182 s each on 4 vCPUs (AMD EPYC, Intel Xeon).", "r²SCAN relaxation, 128 runs (164 atoms): 115 to 1,090 s each on 16 vCPUs (AMD EPYC, Intel Xeon).", "HSE06 single point, 4 runs (164 atoms): 442 to 849 s each on 16 vCPUs (AMD EPYC, Intel Xeon)."]}